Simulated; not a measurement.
{"formula": "CdS", "space_group": "R3m", "property": "surface energy and band edges", "of": {"face": "(1 0 -1 4)", "terminations": ["Cd, with S at 1.44 Å beneath it as cut", "Cd, with Cd at 0.36 Å and S at 0.72 Å beneath it as cut"]}, "method": {"name": "r²SCAN+rVV10 on a slab, with HSE06 for the band edges that are marked so", "program": "dft", "known_error": "In our tests on ten faces, ionisation energies were on average 0.4 eV off in HSE06 and 0.8 in r²SCAN, and up to 1.1 and 1.7 too low (MgO), and seven faces' affinities 0.3 and 0.4 eV off on average, and up to 0.9 and 1.2; the surface energy is untested."}, "notes": ["The band edges are the crystal's own, and leave out the face's states in the gap, which either side may hold.", "The cut breaks 8.6 Cd–S (2.53 to 2.54 Å) bonds per nm², for the two new faces together.", "The slab's two sides differ, so its energy and stress are their means, and any pair of numbers is in the order of the terminations.", "The slab is bare and stoichiometric. A learned potential (PET-OMat) chose its cut and starting positions, from which r²SCAN+rVV10 relaxed it, with its middle held. A reconstruction may have been missed.", "The remaining notes are on the crystal's structure and ground state.", "The gap in r²SCAN+rVV10 is typically 20 to 30% too narrow, by our tests."], "caution": "Some of these results are doubtful; see the notes after them.", "values": {"mean_surface_energy_J_per_m2": 0.69, "ionisation_energy_eV": [6.55, 5.73], "electron_affinity_eV": [4.97, 4.15], "ionisation_energy_hse06_eV": [6.93, 6.06], "electron_affinity_hse06_eV": [4.73, 3.86], "filled_surface_states_above_valence_top_eV": 0.21, "mean_tensile_surface_stress_averaged_over_directions_N_per_m": -0.1, "outer_atoms_move_out_from_slab_middle_A": [{"Cd": -1.28}, {"Cd": -0.68}]}, "measured": ["Measured on CdS (P63mc): electron affinity 4.5 eV.", "Measured on CdS (P63mc): electron affinity 4.5 eV (approximate value).", "Measured on CdS (P63mc): electron affinity 4.5 eV (n-type).", "Measured on CdS (phase not stated): ionisation energy 7.26 eV (photothreshold).", "Measured on CdS (P63mc): ionisation energy 7.21 eV."], "structure": {"cell": {"a": 4.141, "c": 30.343}, "sites": [["Cd", "3a", 0, 0, 0], ["Cd", "3a", 0, 0, 0.2221], ["Cd", "3a", 0, 0, 0.4444], ["S", "3a", 0, 0, 0.0836], ["S", "3a", 0, 0, 0.3057], ["S", "3a", 0, 0, 0.528]], "relaxed_in": "r²SCAN+rVV10", "starting_structure": "a calculated one from the Alexandria database", "slab": {"atoms": 42, "thickness_A": 22.7, "surface_cell": {"a": 4.14, "b": 11.19, "gamma": 90.0}}}, "ground_state": {"method": "r²SCAN+rVV10", "program": "dft", "energy_above_hull_meV_per_atom": 0, "magnetic_order": "none"}, "notes_on_the_results": {"notes": ["Relaxing forms new Cd–S bonds of 2.54 Å in place of severed ones.", "It moves Cd atoms by up to 1.8 Å, so the values are of a face that has rearranged, and may no longer end as it was cut.", "Another cut of this face gives 0.67 J/m², as the mean of its two sides."]}, "run_times": {"this_property": ["The learned potential PET-OMat, first guess at the structure, which DFT may not use (6 atoms): 7 s on 4 vCPUs (AMD EPYC).", "The learned potential PET-OMat, screening and relaxations of candidate slabs, 4 runs (at most 128 atoms): from 48 s (1 face) to 3.4 min (14 faces) on 16 vCPUs, summing to 6.2 min.", "r²SCAN+rVV10 relaxation in a fixed cell, 10 runs (cell with vacuum): from 21 s (48 atoms, 6 k-points, 4 steps) to 3.1 min (72 atoms, 9 k-points, 6 steps) on 16 vCPUs, summing to 9.6 min.", "r²SCAN+rVV10 single point, 24 runs: from 11 s (30 atoms, 10 k-points, cell with vacuum) to 3.5 min (42 atoms, 70 k-points, cell with vacuum) on 16 vCPUs, summing to 24 min.", "r²SCAN+rVV10 single point, 7 runs: from 4 s (6 atoms, 70 k-points) to 24 s (12 atoms, 42 k-points) on 4 vCPUs, summing to 88 s.", "r²SCAN+rVV10 single point with band energies, 5 runs (cell with vacuum): from 72 s (42 atoms, 10 k-points, bands at 21 k-points) to 3.0 min (48 atoms, 6 k-points, bands at 17 k-points) on 16 vCPUs, summing to 11 min.", "r²SCAN+rVV10 single point with band energies, 2 runs (6 atoms, bands at 1 k-point): 3 s (100 k-points) and 3 s (50 k-points) on 4 vCPUs (AMD EPYC).", "HSE06 single point, 6 runs: from 6 s (6 atoms, 100 k-points) to 4.0 min (48 atoms, 4 k-points, cell with vacuum) on 16 vCPUs, summing to 10 min.", "Together these used 16 vCPU-hours.", "These runs were for 6 cuts of its faces together."]}}